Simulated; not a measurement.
{"formula": "Sb2Se3", "space_group": "C2/m", "property": "point defect", "of": {"defect": "Fe on Sb's site", "site": ["Sb", "4i", 0.3044, 0, 0.8632]}, "method": {"name": "r²SCAN+rVV10 supercell at one k-point, searched from several starting structures in PBEsol, corrected for its size, and set against HSE06's band edges", "program": "VASP 6.6.1, with our DFT code for the band edges and the permittivity, and pydefect 0.10.1 for the correction", "known_error": "Twenty-nine levels of Ti to Cu, nearly all in tetrahedral semiconductors, were 0.2 eV from measured ones on average, but both in gaps of over 3.5 eV were 0.8 too high; formation energies were 0.5 eV off for Schottky and Frenkel pairs, nearly all in halides, and a like calculation of neutral oxygen vacancies was 0.8 eV off."}, "notes": ["Charges from +3 to −3 were calculated, in a supercell of 50 atoms whose images lie 9.9 Å apart. There, at one mean-value k-point, away from Γ, VASP relaxed 35 defect structures with PBEsol, and then, with r²SCAN+rVV10, the best at each charge that the defect held. A relaxation stops, often at its first step in the second functional, once it is predicted to gain under 4 meV more in the first or 8 meV in the second, and that gain is counted. One that runs out of steps may have up to 50 meV left. The size correction (after Kumagai and Oba) uses a static permittivity of 19 to 121 by axis. Of two sites it is on the one that is lowest at a charge of −1, by 0.50 eV in PBEsol. Its other charges were started only there, and on another site its levels may differ.", "Where Fe has a partly filled d or f shell, its levels are less sure, since r²SCAN misplaces such a shell.", "The remaining notes are on the crystal's structure and ground state.", "Without spin–orbit coupling, a narrow gap in r²SCAN+rVV10 of a compound of Sb, Te, Hg or Tl can be too wide as well as too narrow."], "caution": "Some of these results are doubtful; see the notes after them.", "values": {"host_band_gap_eV": 0.83, "stable_charges": [0, -1], "transition_levels": [{"charges": "0/-1", "above_valence_band_eV": 0.5, "below_conduction_band_eV": 0.33}], "formation_energy_with_fermi_level_at_valence_band_top_eV": {"+3": 0.57, "+2": 0.43, "+1": 0.49, "0": 0.11, "-1": 0.61}, "formation_energy_with_fermi_level_in_mid_gap_eV": 0.11, "growth_for_these_energies": {"favours_the_defect": "most", "chemical_potentials_from_elements_at_0_K_eV": {"Fe": -0.67, "Sb": -0.42}, "in_equilibrium_with": ["solid Fe₄Se₅ from our own calculations", "solid FeSe₂ from the Materials Project"]}, "unpaired_electrons": {"0": 5, "-1": 4}, "capture_of_a_carrier": {"charge_before": -1, "captures": "hole", "zero_phonon_line_eV": 0.5, "relaxation_energy_eV": 0.16, "mean_phonon_energy_meV": 19, "huang_rhys_factor": 8.1, "classical_barrier_to_nonradiative_capture_eV": 0.19, "emission_peak_if_radiative_eV": 0.34, "emission_width_at_300_K_eV": 0.22}}, "structure": {"cell": {"a": 14.096, "b": 4, "c": 9.913, "beta": 96.68}, "sites": [["Sb", "4i", 0.1142, 0, 0.4524], ["Sb", "4i", 0.3044, 0, 0.8632], ["Se", "4i", 0.1245, 0, 0.9616], ["Se", "4i", 0.2761, 0, 0.3452], ["Se", "4i", 0.4689, 0, 0.7088]], "relaxed_in": "r²SCAN+rVV10", "starting_structure": "a guess, made by putting other elements into another crystal's structure, and relaxing or resizing it with learned potentials"}, "ground_state": {"method": "r²SCAN+rVV10", "program": "our DFT code", "energy_above_hull_meV_per_atom": 16, "magnetic_order": "none"}, "notes_on_the_results": {"notes": ["Aligned by the mean electrostatic potential, HSE06's valence-band top lies 0.13 eV below r²SCAN+rVV10's, and its conduction-band bottom 0.11 eV above r²SCAN+rVV10's, whose gap is 0.59 eV with the supercell's settings. These values leave out spin–orbit coupling, which narrows the ground state's gap by 0.07 eV. Unless it is said below, a deep level stays put while those edges move, so its depth changes by that edge's shift.", "No positive state was found to be stable in the gap (though the crossing (+2/0) lies only 0.16 eV inside the valence band).", "At a charge of −1, with four unpaired electrons and 92% of the atoms' spin on one Fe, it has 6 Se at 2.57 to 2.76 Å, where Sb had 6 Se at 2.76 to 3.00 Å. At a charge of 0, with five unpaired electrons and 83% of the atoms' spin on one Fe, it has 6 Se at 2.49 to 3.05 Å, where Sb had 6 Se at 2.76 to 3.00 Å.", "At a charge of −1 the defect can capture a hole from the valence-band top, which frees 0.50 eV. The atoms then move, by 3.1 amu^½ Å in mass-weighted distance, and give 0.16 eV to phonons, so the emission peaks at 0.34 eV. Of that relaxation, 0.07 eV is the correction for the cell's size, mostly for the ions' polarisation beyond it. The motion and its forces are only those within the cell. By the forces that set off that motion, the phonons' mean energy is 19 meV, and so the Huang–Rhys factor is 8.1. That makes the band 0.13 eV wide at half its height in the cold, and 0.22 eV at 300 K. The two states' parabolas cross 0.19 eV up, which is the classical barrier to capture without light. Any error in HSE06's gap passes into these energies. Stiff modes rule the phonons' mean energy, so the Huang–Rhys factor is a lower bound. This isn't the light of a transition within Fe's own d or f shells, which wasn't calculated. In our tests in GaN, this method's emission peaks were 0.15 to 0.9 eV too low.", "With the Fermi level less than 0.22 eV below the conduction-band bottom its energy is below zero, so it would form until it had pushed the Fermi level back.", "At a charge of +3, where it isn't stable, the last carriers may be the band's own, which only so small a cell holds near the defect. Only the nearest neighbours are listed, so longer bonds may be left out.", "The remaining notes are on the crystal's structure and ground state.", "The crystal lies 16 meV per atom above another structure of this formula, a measured one (COD 1537807) in space group Pnma, whose strongest bonds, judged by their lengths, form chains."]}, "run_times": {"this_property": ["Our DFT code, r²SCAN single point, 2 runs (10 atoms): 9 s (40 k-points) and 14 s (144 k-points) on 4 vCPUs (AMD EPYC).", "Our DFT code, r²SCAN single point with band energies (10 atoms, 96 k-points, bands at 141 k-points): 16 s on 16 vCPUs (AMD EPYC).", "Our DFT code, r²SCAN single point with band energies, 4 runs (10 atoms): from 12 s (96 k-points, bands at 10 k-points) to 18 s (96 k-points, bands at 39 k-points) on 4 vCPUs (AMD EPYC), summing to 61 s.", "Our DFT code, HSE06 single point with band energies (10 atoms, 60 k-points, bands at 7 k-points): 3.3 min on 16 vCPUs (AMD EPYC).", "Our DFT code, r²SCAN DFPT Γ-point phonons, permittivity and Born charges with their ground state (10 atoms, 144 k-points, further k-points of its own for the field's response): 2.8 min on 16 vCPUs (AMD EPYC).", "pydefect, finite-size charge corrections, 40 runs: 2 to 4 s each on 4 vCPUs, summing to 92 s.", "Its runs, timed or not, include those on the perfect crystal, and any on an element, but not those behind its hull of competing phases."]}}